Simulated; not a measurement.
{"formula": "Na3Sr2SbO6", "space_group": "C2/m", "property": "effective masses", "method": {"name": "r²SCAN without spin–orbit coupling or phonons, as the bare bands' conductivity masses, averaged over each edge's carriers at 300 K", "program": "The DFT code and BoltzTraP2 26.3.1", "known_error": "We have no test on bands as narrow as its holes', whose masses depend strongly on the functional, and whose real carriers often hop as small polarons, while in our tests the electrons' masses of 12 semiconductors were 8% off HSE06's."}, "notes": ["A carrier's mass is the harmonic mean over directions.", "The distance to the next band is the least at one k-point, among the states within 0.1 eV of the edge.", "Coordinates of k are in the reciprocal axes of the conventional cell.", "The remaining notes are on the crystal's structure and ground state.", "The gap in r²SCAN is typically 20 to 30% too narrow, by our tests."], "structure": {"cell": {"a": 5.994, "b": 10.556, "c": 5.835, "beta": 109.57}, "sites": [["Na", "2a", 0, 0, 0], ["Na", "4g", 0, 0.3565, 0], ["Sr", "4h", 0, 0.1686, 0.5], ["Sb", "2d", 0, 0.5, 0.5], ["O", "4i", 0.2857, 0, 0.7045], ["O", "8j", 0.2063, 0.3633, 0.7168]], "relaxed_in": "r²SCAN", "starting_structure": "a calculated one, made by putting other elements into a structure from the Materials Project or the Crystallography Open Database and relaxing it with the learned potential PET-OMat"}, "values": {"electron_mass_mₑ": 0.41, "electron_masses_by_direction_mₑ": {"at 4° from [101]": 0.38, "along b": 0.42, "at 2° from [10−1]": 0.45}, "electron_density_of_states_mass_mₑ": 0.41, "effective_density_of_conduction_states_at_300_K_per_cm3": 6.5e+18, "conduction_bottom_at": "Γ", "distance_to_the_next_conduction_band_eV": 3.66, "hole_mass_mₑ": 4.1, "hole_masses_by_direction_mₑ": {"along b": 2.9, "along a": 3.2, "normal to the ab plane": 13}, "hole_density_of_states_mass_mₑ": 7.8, "effective_density_of_valence_states_at_300_K_per_cm3": 5.5e+20, "valence_top_at": "zone-boundary point k = (0, 1, 0.5)", "distance_to_the_next_valence_band_eV": 0.09}, "ground_state": {"method": "r²SCAN", "program": "dft", "energy_above_hull_meV_per_atom": 15, "magnetic_order": "none"}, "run_times": {"this_property": ["r²SCAN single point with band energies, 5 runs (12 atoms, 60 k-points): from 7 s (bands at 94 k-points) to 16 s (bands at 320 k-points) on 16 vCPUs (Intel Xeon), summing to 63 s.", "BoltzTraP2, band interpolation and Boltzmann transport (12 atoms, 7 bands, 614 irreducible k-points): 8 s on 4 vCPUs (Intel Xeon).", "Together these used 17 vCPU-minutes."]}}